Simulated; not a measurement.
{"formula": "CdBeS2", "space_group": "Pna2_1", "property": "point defect", "of": {"defect": "Li on Cd's site"}, "method": {"name": "HSE06 supercell at one k-point, with the atoms held where r²SCAN left them after a search in PBEsol, and corrected for its size", "program": "VASP 6.6.1, with our DFT code for the band gap and the permittivities, and pydefect 0.10.1 for the correction", "known_error": "Only two deep acceptors' levels were checked, which were 0.06 and 0.13 eV deeper than measured; it binds localised holes less deeply than our study in r²SCAN, by up to 2 eV in the widest gaps."}, "notes": ["Charges from +1 to −1 were calculated, in a supercell of 64 atoms whose images lie 11.8 Å apart. There, at one mean-value k-point, away from Γ, VASP relaxed nine defect structures with PBEsol, and then, with r²SCAN, the best at each charge that the defect held. A relaxation stops, often at its first step in the second functional, once it is predicted to gain under 4 meV more in the first or 8 meV in the second, and that gain is counted. One that runs out of steps may have up to 50 meV left. The size correction (after Kumagai and Oba) uses a static permittivity of 8.5 to 9.1 by axis.", "This Li has no valence electron left to give once the defect's charge is −1, so at +1 the further holes are on the host's atoms. Only the nearest neighbours are listed, so longer bonds may be left out.", "The remaining notes are on the crystal's structure and ground state.", "The gap in r²SCAN is typically 20 to 30% too narrow, by our tests."], "caution": "Some of these results are doubtful; see the notes after them.", "values": {"host_band_gap_eV": 3.6, "stable_charges": null, "transition_levels": [{"charges": "+1/-1", "above_valence_band_eV": null, "below_conduction_band_eV": null}]}, "structure": {"cell": {"a": 6.443, "b": 7.657, "c": 6.196}, "sites": [["Cd", "4a", 0.0892, 0.1223, 0], ["Be", "4a", 0.0707, 0.6257, 0.0008], ["S", "4a", 0.0502, 0.596, 0.6592], ["S", "4a", 0.1111, 0.1543, 0.5927]], "relaxed_in": "r²SCAN", "starting_structure": "a calculated one from the Alexandria database"}, "ground_state": {"method": "r²SCAN", "program": "our DFT code", "energy_above_hull_meV_per_atom": 31, "magnetic_order": "none"}, "notes_on_the_results": {"notes": ["VASP then ran HSE06 on three of the defect's structures and on the perfect cell, with the atoms held. Those are the states that were stable in r²SCAN or might become so, and the hybrid hasn't tested any other charge. The valence-band top is the perfect cell's highest level, moved by r²SCAN's step from its k-point to the true top, and the gap of 3.6 eV is HSE06's by our DFT code.", "As the Fermi level rises through the gap, the defect's charge seems to go from +1 to −1. (+1/−1) isn't settled: at a charge of 0, the study in r²SCAN, with self-interaction taken out, traps its hole, and the hybrid binds it less than that study does, and by under 0.6 eV if at all, on a structure from that study. Whatever that state's energy, the charges +1 and −1 cross 0.28 eV above the valence-band top and 3.31 eV below the conduction-band bottom, so the acceptor level is at least that deep. The charge of +1 may not be stable at all, since the state at a charge of 0 may lie lower.", "Counting from the valence-band top, the study from r²SCAN's energies, in the same gap, has (0/−1) at 0.45 eV. That study's energy at a charge of 0 isn't plain r²SCAN's, whose self-interaction tends to spread a carrier. The trapped hole's energy is taken from its orbital, as calculated in the same structure without that carrier.", "At a charge of −1, it has 4 S at 2.44 to 2.49 Å, where Cd had 4 S at 2.54 Å. At a charge of +1, it has 4 S at 2.43 to 2.52 Å, where Cd had 4 S at 2.54 Å, and lies 0.4 Å off the site, and 2 S atoms have moved 0.6 to 0.8 Å off their sites, and two S have formed a bond of 2.13 Å.", "With self-interaction taken out, the study in r²SCAN traps a hole 0.45 eV from the valence-band top, at a charge of 0. Methods can differ by half an eV or more on such a carrier, even on one structure.", "These further numbers aren't settled. A state at a charge of 0 isn't counted, since a carrier is bound less than in r²SCAN with its self-interaction taken out. If it is counted, then by HSE06's own states, at +1, 0 and −1, the metastable (0/−1) lies 0.15 eV above the valence-band top. The energy of so spread a hole depends on the cell. At its one k-point, the perfect crystal's highest filled level lies 0.13 eV below the valence-band top, and the hole gains up to 0.11 eV by exchange with itself.", "No starting structure put a second hole into the first one's distortion, so a state with two may lie lower than any here, which would deepen its level or add one.", "HSE06 often makes so wide a gap too narrow, by a few tenths of an eV or, in the widest, by over 2 eV, so levels may lie further from one edge or both than is given, and one just inside the true gap may be missed."]}, "run_times": {"this_property": ["Our DFT code, r²SCAN single point (16 atoms, 36 k-points): 12 s on 4 vCPUs (AMD EPYC).", "Our DFT code, HSE06 single point (16 atoms, 3×3×3 k-mesh): 41 s on 16 vCPUs (AMD EPYC).", "Our DFT code, r²SCAN single point with band energies (16 atoms, 64 k-points, bands at 4 k-points): 17 s on 4 vCPUs (AMD EPYC).", "Our DFT code, r²SCAN DFPT Γ-point phonons, permittivity and Born charges with their ground state (16 atoms, 36 k-points, further k-points of its own for the field's response): 2.8 min on 4 vCPUs (Intel Xeon 6975P-C).", "pydefect, finite-size charge corrections, 17 runs: 2 to 3 s each on 4 vCPUs, summing to 42 s.", "Its runs, timed or not, include those on the perfect crystal, and the semilocal search for the defect's structures."]}}